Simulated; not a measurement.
{"formula": "AgCuZnSnSe4", "space_group": "I-4", "property": "surface energy and band edges", "of": {"face": "(1 1 0)", "terminations": ["Se, with AgZn at 0.10 Å beneath it as cut", "Se, with CuSn at 0.10 Å beneath it as cut"]}, "method": {"name": "r²SCAN+rVV10 on a slab, with HSE06 for the band edges that are marked so", "program": "dft", "known_error": "We haven't tested such a face's values against measurement."}, "notes": ["The surface stress is rough: in our test on one face of a metal, it went from 0.8 to 1.9 N/m with the mesh and the thickness.", "The cut breaks 2.1 Ag–Se (2.61 Å), 2.1 Cu–Se (2.41 Å), 2.1 Sn–Se (2.58 Å) and 2.1 Zn–Se (2.44 Å) bonds per nm², for the two new faces together.", "The slab's two sides differ, so its energy and stress are their means, and any pair of numbers is in the order of the terminations.", "The slab is bare and stoichiometric. A learned potential (PET-OMat) chose its cut and starting positions, from which r²SCAN+rVV10 relaxed it, with its middle held. A reconstruction may have been missed.", "The values leave out spin–orbit coupling.", "The remaining notes are on the crystal's structure and ground state.", "r²SCAN+rVV10 puts Cu's and Ag's filled d levels too high, so such a compound's gap is typically 0.6 to 1.1 eV too narrow, and can close."], "caution": "Some of these results are doubtful; see the notes after them.", "values": {"mean_surface_energy_J_per_m2": 0.57, "ionisation_energy_eV": null, "electron_affinity_eV": null, "mean_tensile_surface_stress_averaged_over_directions_N_per_m": 0.4, "outer_atoms_move_out_from_slab_middle_A": [{"Se": -0.1}, {"Se": 0.42}]}, "structure": {"cell": {"a": 5.804, "c": 11.531}, "sites": [["Ag", "2a", 0, 0, 0], ["Cu", "2c", 0, 0.5, 0.25], ["Zn", "2b", 0, 0, 0.5], ["Sn", "2d", 0, 0.5, 0.75], ["Se", "8g", 0.2257, 0.2497, 0.3727]], "relaxed_in": "r²SCAN+rVV10", "starting_structure": "a calculated one from the Open Quantum Materials Database", "slab": {"atoms": 40, "thickness_A": 20.5, "surface_cell": {"a": 7.08, "b": 7.08, "gamma": 109.1}}}, "ground_state": {"method": "r²SCAN+rVV10", "program": "dft", "energy_above_hull_meV_per_atom": 21, "magnetic_order": "none"}, "notes_on_the_results": {"notes": ["Once relaxed, the slab seems to have an electric field inside, which tilts its levels from one face to the other. So its levels are unreliable, and aren't given as values.", "Relaxing forms new Ag–Sn bonds of 2.84 Å.", "It moves Sn atoms by up to 1.0 Å, so the values are of a face that has rearranged, and may no longer end as it was cut.", "The slab has no gap, because its faces have states of their own or charge passes between them. Moments or a larger reconstruction could open a gap and lower the energy."]}, "run_times": {"this_property": ["The learned potential PET-OMat, first guess at the structure, which DFT may not use (8 atoms): 11 s on 4 vCPUs (AMD EPYC).", "The learned potential PET-OMat, screening and relaxations of candidate slabs, 5 runs (at most 128 atoms): from 50 s (1 face) to 2.8 min (14 faces) on 16 vCPUs, summing to 7.7 min.", "r²SCAN+rVV10 single point, 35 runs: from 18 s (24 atoms, 9 k-points, cell with vacuum) to 9.3 min (96 atoms, 28 k-points, cell with vacuum) on 16 vCPUs (AMD EPYC), summing to 83 min.", "r²SCAN+rVV10 single point, 8 runs: from 17 s (8 atoms, 144 k-points) to 1.9 min (8 atoms, 1,024 k-points) on 4 vCPUs, summing to 7.3 min.", "r²SCAN+rVV10 relaxation in a fixed cell, 7 runs (cell with vacuum): from 60 s (32 atoms, 12 k-points, 6 steps) to 4.2 min (64 atoms, 6 k-points, 12 steps) on 16 vCPUs (AMD EPYC), summing to 16 min.", "HSE06 single point with band energies, 2 runs (8 atoms, 75 k-points): 29 s (bands at 1 k-point) and 43 s (bands at 3 k-points) on 16 vCPUs (Intel Xeon).", "HSE06 single point, 3 runs: from 38 s (8 atoms, 75 k-points) to 33 min (32 atoms, 8 k-points, cell with vacuum) on 16 vCPUs (AMD EPYC), summing to 53 min.", "r²SCAN+rVV10 single point with band energies, 2 runs (8 atoms, bands at 1 k-point): 9 s (5×5×5 k-mesh) and 15 s (75 k-points) on 4 vCPUs (AMD EPYC).", "r²SCAN+rVV10 single point with band energies (48 atoms, 50 k-points, bands at 22 k-points, cell with vacuum): 4.4 min on 16 vCPUs (AMD EPYC).", "Together these used 44 vCPU-hours.", "These runs were for 9 cuts of its faces together."]}}